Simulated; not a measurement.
{"formula": "Y3ScO6", "space_group": "R-3", "property": "Raman spectrum", "method": {"name": "harmonic modes at Γ, from force constants, Born charges and Raman tensors by perturbation theory in r²SCAN, with Placzek's formula for a powder's areas at 532 nm and 300 K, off resonance", "program": "The DFT code, with our own scripts for the modes, their symmetries and their areas", "known_error": "In our tests on 40 insulators, half of 110 measured Raman lines were met within 1.4%, and nine in ten within 7%; the line of largest area was the one that is measured strongest in 8 of 10 crystals (whose spectra we took from memory), and no efficiency was set against a measured one."}, "notes": ["Strongest means of largest area. Widths aren't calculated, and a narrow line may stand taller.", "The remaining notes are on the crystal's structure and ground state.", "The gap in r²SCAN is typically 20 to 30% too narrow, by our tests."], "values": {"lines_allowed_by_symmetry": 18, "strongest_line_cm-1": 340, "strongest_line_percent_of_area": 22, "strongest_line_efficiency_1e-9_per_cm_per_sr": 64, "total_efficiency_1e-9_per_cm_per_sr": 290, "lines": [{"frequency_cm-1": 152, "symmetry": "Ag", "area_percent_of_strongest": 10, "kinetic_energy_and_motion": "Y 95%"}, {"frequency_cm-1": 171, "symmetry": "Eg", "area_percent_of_strongest": 14, "kinetic_energy_and_motion": "Y 96%"}, {"frequency_cm-1": 182, "symmetry": "Ag", "area_percent_of_strongest": 25, "kinetic_energy_and_motion": "Y 98%"}, {"frequency_cm-1": 208, "symmetry": "Eg", "area_percent_of_strongest": 28, "kinetic_energy_and_motion": "Y 91%"}, {"frequency_cm-1": 246, "symmetry": "Ag", "area_percent_of_strongest": 3, "kinetic_energy_and_motion": "Y 94%"}, {"frequency_cm-1": 263, "symmetry": "Eg", "area_percent_of_strongest": 37, "kinetic_energy_and_motion": "Y 57%, O 43%"}, {"frequency_cm-1": 281, "symmetry": "Eg", "area_percent_of_strongest": 44, "kinetic_energy_and_motion": "O 56%, Y 44%"}, {"frequency_cm-1": 310, "symmetry": "Ag", "area_percent_of_strongest": 5, "kinetic_energy_and_motion": "O 99%; stretches Y–O"}, {"frequency_cm-1": 340, "symmetry": "Eg", "area_percent_of_strongest": 100, "kinetic_energy_and_motion": "O 95%"}, {"frequency_cm-1": 379, "symmetry": "Ag", "area_percent_of_strongest": 38, "kinetic_energy_and_motion": "O 98%; stretches Y–O"}, {"frequency_cm-1": 380, "symmetry": "Eg", "area_percent_of_strongest": 21, "kinetic_energy_and_motion": "O 97%; stretches Y–O"}, {"frequency_cm-1": 390, "symmetry": "Ag", "area_percent_of_strongest": 5, "kinetic_energy_and_motion": "O 95%"}, {"frequency_cm-1": 408, "symmetry": "Ag", "area_percent_of_strongest": 23, "kinetic_energy_and_motion": "O 99%; stretches Y–O"}, {"frequency_cm-1": 452, "symmetry": "Eg", "area_percent_of_strongest": 54, "kinetic_energy_and_motion": "O 98%; stretches Y–O"}, {"frequency_cm-1": 490, "symmetry": "Eg", "area_percent_of_strongest": 33, "kinetic_energy_and_motion": "O 100%; stretches Y–O"}, {"frequency_cm-1": 573, "symmetry": "Eg", "area_percent_of_strongest": 9, "kinetic_energy_and_motion": "O 98%; stretches Y–O"}, {"frequency_cm-1": 604, "symmetry": "Ag", "area_percent_of_strongest": 8, "kinetic_energy_and_motion": "O 98%"}, {"frequency_cm-1": 636, "symmetry": "Ag", "area_percent_of_strongest": 3, "kinetic_energy_and_motion": "O 99%"}], "optical_modes_by_where_symmetry_allows_them": {"Raman": "9Ag + 9Eg", "infrared": "10Au + 10Eu"}, "mean_electronic_permittivity": 3.86}, "structure": {"cell": {"a": 9.444, "c": 10.956}, "sites": [["Y", "18f", 0.0412, 0.267, 0.2058], ["Sc", "3a", 0, 0, 0], ["Sc", "3b", 0, 0, 0.5], ["O", "18f", 0.0278, 0.1856, 0.8797], ["O", "18f", 0.0274, 0.2092, 0.4033]], "relaxed_in": "r²SCAN", "starting_structure": "a calculated one from the Materials Cloud three-dimensional crystals database, as copied in the data set Massive Atomic Diversity"}, "ground_state": {"method": "r²SCAN", "program": "dft", "energy_above_hull_meV_per_atom": 0, "magnetic_order": "none"}, "notes_on_the_results": {"notes": ["A separate calculation of its harmonic spectrum, by frozen waves, found no imaginary mode at its own wavevectors."]}, "run_times": {"this_property": ["r²SCAN DFPT Γ-point phonons, permittivity and Born charges with their ground state (20 atoms, 54 k-points, 54-point k-mesh for the density and further k-points of its own for the field's response): 1.7 min on 16 vCPUs (Intel Xeon).", "r²SCAN DFPT Raman tensors and χ⁽²⁾ with their ground state (20 atoms, 3×3×3 k-mesh, 3×3×3 k-mesh for the density and further k-points of its own for the field's response): 30 s on 16 vCPUs (AMD EPYC).", "Together these used 35 vCPU-minutes."]}}